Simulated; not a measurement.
{"formula": "LiNbIrAl", "space_group": "F-43m", "property": "refractive index and optical absorption", "method": {"name": "r²SCAN by independent particles, moved to HSE06's gap, without excitons, local fields, phonons or spin–orbit coupling", "program": "dft", "known_error": "In our tests on 54 crystals with direct gaps over 1.2 eV, it missed the refractive index measured below the gap by 3% on average, while Abbe numbers were about a quarter too high, and absorption near the edge was often only half the measured."}, "notes": ["The onsets share the error of HSE06's gap. In our tests on nine compounds of Pd, Pt or Ir without moments, none an oxide, fluoride or chloride, HSE06 missed the measured gap by 0.3 eV on average, either way.", "The remaining notes are on the crystal's structure and ground state.", "In an intermetallic compound, boride, carbide or silicide of a transition metal, the gap in r²SCAN can be too wide as well as too narrow."], "caution": "Some of these results are doubtful; see the notes after them.", "structure": {"cell": {"a": 6.139}, "sites": [["Li", "4a", 0, 0, 0], ["Nb", "4c", 0.25, 0.25, 0.25], ["Ir", "4b", 0.5, 0.5, 0.5], ["Al", "4d", 0.75, 0.75, 0.75]], "relaxed_in": "r²SCAN", "starting_structure": "a calculated one from the Open Quantum Materials Database"}, "values": {"refractive_index_at_long_wavelengths": 4.46, "electronic_permittivity": 19.9, "refractive_index_at_589_nm": 5.64, "abbe_number": null, "onset_of_direct_absorption_at_1_per_μm_eV": 1.53, "onset_above_band_gap_eV": 0.89, "onset_of_direct_absorption_at_10_per_μm_eV": 1.73, "direct_absorption_at_589_nm_per_μm": 34, "efficiency_of_an_ideal_solar_cell_0.5_μm_thick_by_direct_absorption_percent": 9.0}, "ground_state": {"method": "r²SCAN", "program": "dft", "energy_above_hull_meV_per_atom": 0, "magnetic_order": "none"}, "notes_on_the_results": {"notes": ["Every transition is moved up by 0.43 eV, which makes the least direct gap 1.53 eV, as in HSE06. The band gap in HSE06 is 0.65 eV, and without phonons nothing is absorbed between the two.", "The transition across r²SCAN's least direct gap, at X, is allowed: its Kane energy 2|p|²/m is 2.61 eV, as a mean over polarisations. That is summed over the 2 transitions within about 0.03 eV of the lowest.", "Up to 9 eV, the mean ε₂, smoothed by 0.1 eV, has peaks of 33 at 2.6 eV, 18 at 5.0 eV and 6.2 at 8.7 eV.", "Light of 589 nm lies above the direct gap, so the index there is the real part of a complex one, which we haven't tested and which can change fast with the wavelength. The index doesn't rise from 656 nm to 486, where it is 5.74 and 5.16, so it has no Abbe number.", "Sunlight (AM1.5G) offers 61.1 mA/cm² above the band gap of 0.65 eV, of which a film 500 nm thick on a mirror, with no reflection at its front, absorbs 27.7 by direct transitions. With only the radiative loss of a perfect absorber with that gap, a film's efficiency would be 9.0%. With so indirect a gap a real film also absorbs with a phonon's help, as silicon does, and could be far more efficient.", "Spin–orbit coupling, which is left out, narrows the least direct gap by 0.11 eV, and may move the onsets by as much."]}, "run_times": {"this_property": ["HSE06 single point with band energies (4 atoms, 6×6×6 k-mesh, bands at 1 k-point): 7 s on 16 vCPUs (AMD EPYC).", "r²SCAN single point with independent-particle optics (4 atoms, 8×8×8 k-mesh, 42 bands, k·p interpolation between the k-points): 13 s on 4 vCPUs (AMD EPYC).", "r²SCAN single point with independent-particle optics (4 atoms, 8×8×8 k-mesh, 1 k-point for the optics, 17 empty bands): 5 s on 4 vCPUs (AMD EPYC).", "Together these used 3.1 vCPU-minutes."]}}